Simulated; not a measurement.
{"formula": "Cs4PbNp3O12", "space_group": "Im-3m", "property": "band gap", "method": {"name": "HSE06, without phonons or spin–orbit coupling", "program": "dft", "known_error": "We have no test on such magnets, and in our tests on four magnetic dioxides of actinides HSE06 missed the measured gap by 0.3 eV on average."}, "notes": ["Whether the gap is direct is judged in the zone of the magnetic cell, which is twice as large as the crystal's primitive cell and folds its bands.", "Spin–orbit coupling, which is left out, splits a partly filled f shell, and may change this gap markedly.", "The remaining notes are on the crystal's structure and ground state.", "A partly filled 5f shell has several states in r²SCAN, and a calculation can end in one that is up to 0.1 eV per atom above the lowest, with another gap and another ranking of the magnetic orders.", "The ground state's moments on neptunium are the spins alone, without the orbital moments that spin–orbit coupling brings. The real moments on neptunium, and their order, may be quite different, or they may vanish.", "r²SCAN puts the filled 5f levels of neptunium too high and the empty ones too low, so the real gap may be much wider than r²SCAN's, as it was by 1.5 to 2 eV in our tests of three dioxides.", "r²SCAN can choose the wrong magnetic order, or give one to a crystal that really has none."], "caution": "The crystal's structure or ground state is in some doubt; see the notes after the results.", "structure": {"cell": {"a": 8.864}, "sites": [["Cs", "8c", 0.25, 0.25, 0.25], ["Pb", "2a", 0, 0, 0], ["Np", "6b", 0, 0.5, 0.5], ["O", "12d", 0.25, 0, 0.5], ["O", "12e", 0.285, 0, 0]], "relaxed_in": "r²SCAN", "starting_structure": "a calculated one from the Alexandria database"}, "values": {"band_gap_eV": 3.28, "gap_type": "indirect", "least_direct_gap_eV": 3.38, "band_gap_with_spin_orbit_eV": null}, "ground_state": {"method": "r²SCAN", "program": "dft", "energy_above_hull_meV_per_atom": 22, "band_gap_eV": 1.71, "band_gap_with_spin_orbit_eV": 1.16, "magnetic_order": "antiferromagnetic"}, "notes_on_the_results": {"notes": ["HSE06 with spin–orbit coupling isn't set up here for magnets. The change that the coupling makes in r²SCAN would leave a gap of 2.74 eV, but what it does to this partly filled shell there needn't hold in HSE06.", "The remaining notes are on the crystal's structure and ground state.", "The ground state's band edges weren't searched for again with spin–orbit coupling, so its gap with that may be too wide."]}, "run_times": {"this_property": ["HSE06 single point with band energies, 2 runs (40 atoms, 3×3×3 k-mesh, bands at 3 k-points, spin-polarised): 11 min each on 32 vCPUs (Intel Xeon).", "PBEsol+U single point, 2 runs (40 atoms, 4 k-points, spin-polarised): 32 to 44 s each on 4 vCPUs (Intel Xeon).", "PBEsol+U search for the lowest filling of the orbitals (40 atoms, 4 k-points, spin-polarised, light settings): 56 s on 4 vCPUs (Intel Xeon).", "Together these used 12 vCPU-hours."]}}